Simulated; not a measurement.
{"formula": "Ti5NbO12", "space_group": "C2/m", "property": "relaxed structure and formation energy", "method": {"name": "r²SCAN", "program": "dft", "known_error": "On oxides and halides in our tests, it missed measured formation enthalpies by 0.07 eV per atom and volumes by 1% on average. Its competing phases and elements may have used any of our builds. Put on one zero, their energies agreed within 0.13 meV per atom in nine of ten, but about one magnetic run in fifty ended in another state."}, "notes": ["A learned potential took the relaxation's first steps, and DFT finished it. No distortion of lower symmetry was looked for, except any that an order of spins or orbitals brings, so the crystal may be unstable against one.", "The hull is built from a list of measured and predicted phases of these elements, in the same method. Most of those were relaxed by a learned potential and then loosely by DFT, which in a few left the potential's cell as it was.", "In our tests the cohesive energies of 22 transition metals missed by 0.4 eV per atom on average, and a compound carries its elements' errors in proportion.", "The states at the Fermi level are averaged over about 0.1 eV.", "A label such as Ti1 counts that element's sites, in the structure's order.", "The formation energy is relative to ω-Ti (lower in r²SCAN than its usual form), bcc Nb and O₂ molecules.", "Our list of phases has no other structure of this formula, so none was compared.", "The relaxed crystal is itself among the listed phases, one from the Materials Project.", "Without a U, r²SCAN can turn an insulating oxide or halide with moments into a metal.", "r²SCAN can give a metal moments that are too large, or that the real one lacks, and can choose the wrong order."], "caution": "Some of these results are doubtful; see the notes after them.", "structure": {"cell": {"a": 8.843, "b": 6.575, "c": 7.188, "beta": 113.24}, "sites": [["Ti", "2a", 0, 0, 0], ["Ti", "4i", 0.3377, 0, 0.3268], ["Ti", "4i", 0.3385, 0, 0.8374], ["Nb", "2c", 0, 0, 0.5], ["O", "4g", 0, 0.3044, 0], ["O", "4i", 0.1021, 0, 0.2958], ["O", "4i", 0.2311, 0, 0.0349], ["O", "4i", 0.4341, 0, 0.6289], ["O", "8j", 0.1682, 0.1973, 0.6681]], "relaxed_in": "r²SCAN", "before_relaxation": {"source": "a calculated one from the Materials Project", "space_group": "C2/m", "cell": {"a": 8.93, "b": 6.669, "c": 7.277, "beta": 113.69}, "sites": [["Ti", "2a", 0, 0, 0], ["Ti", "4i", 0.3378, 0, 0.3292], ["Ti", "4i", 0.3378, 0, 0.8396], ["Nb", "2c", 0, 0, 0.5], ["O", "4g", 0, 0.3043, 0], ["O", "4i", 0.102, 0, 0.295], ["O", "4i", 0.2311, 0, 0.0352], ["O", "4i", 0.4347, 0, 0.6292], ["O", "8j", 0.1697, 0.198, 0.6693]]}}, "values": {"formation_energy_eV_per_atom": -3.228, "energy_above_hull_meV_per_atom": 12, "cohesive_energy_eV_per_atom": 6.78, "band_gap_eV": 0.0, "states_at_fermi_level_per_eV_per_atom": 0.37, "unenhanced_sommerfeld_coefficient_mJ_per_K2_per_mol_of_atoms": 0.87, "density_g_per_cm3": 4.53, "volume_Å3_per_atom": 10.67, "magnetic_order": "ferromagnetic", "kind_of_order_is_decided_in_this_method": false, "net_moment_μB_per_formula_unit": 0.94, "dimensions_of_bonding": 3, "is_polar": false, "nearest_neighbours_Å": {"Ti–O": 1.92, "Nb–O": 1.98}, "neighbours": {"Ti1, Ti2 and Ti3": "6 O at 1.92 to 2.01 Å [TiO₆ octahedron, angles 81 to 102°]", "Nb": "6 O (4 at 1.98 and 2 at 2.00 Å) [NbO₆ octahedron, angles 82 to 98°]", "O1, O3 and O4": "3 Ti at 1.92 to 2.00 Å", "O2": "2 Ti at 1.95 and 2.01 Å and 1 Nb at 2.00 Å", "O5": "1 Nb at 1.98 Å and 2 Ti at 1.99 and 2.00 Å"}, "shortest_distances_of_other_pairs_Å": {"Ti–Ti": 2.89, "Ti–Nb": 3.02}, "lowest_mixture_of_other_formulas": [{"formula": "Ti15NbO32", "space_group": "P-4m2", "share_of_atoms": 0.889, "formation_energy_eV_per_atom": -3.297, "structure_is_from": "the Materials Project"}, {"formula": "NbO2", "space_group": "I4_1/a", "share_of_atoms": 0.111, "formation_energy_eV_per_atom": -2.793, "structure_is_from": "the Materials Project"}], "energy_above_that_mixture_meV_per_atom": 12}, "notes_on_the_results": {"notes": ["Through its 6 O, Ti1 shares edges with 2 Ti, and corners with 6 Ti (Ti–O–Ti 132°) and 2 Nb. Through its 6 O, Ti2 shares edges with 2 Ti, and corners with 5 Ti (Ti–O–Ti 127 to 134°) and 3 Nb. Through its 6 O, Ti3 shares edges with 1 Ti and 1 Nb, and corners with 8 Ti (Ti–O–Ti 127 to 134°). Through its 6 O, Nb shares edges with 2 Ti, and corners with 8 Ti.", "The magnetic order is undecided, since the lowest states are too close to rank with confidence.", "Its Fermi level lies about 0.3 eV above a gap of about 2.3 eV, with 1 electron between them for every 18 atoms."]}, "run_times": {"relaxation_and_ground_state": ["r²SCAN single point, 2 runs (18 atoms, spin-polarised): 26 s (48 k-points) and 1.8 min (432 k-points) on 4 vCPUs (Intel Xeon).", "r²SCAN relaxation (18 atoms, 245 k-points, spin-polarised, 6 steps): 24 s on 16 vCPUs (AMD EPYC).", "r²SCAN single point, 13 runs: from 13 s to 81 s (both of those: 18 atoms, 144 k-points, spin-polarised, light settings) on 4 vCPUs, summing to 7.4 min.", "r²SCAN relaxation (18 atoms, 432 k-points, 5 steps): 46 s on 4 vCPUs (Intel Xeon 6975P-C).", "r²SCAN single point with band energies (18 atoms, 432 k-points, bands at 320 k-points, spin-polarised): 67 s on 16 vCPUs (AMD EPYC).", "r²SCAN single point with band energies, 2 runs (18 atoms, 432 k-points, spin-polarised): 51 s (bands at 40 k-points) and 81 s (bands at 15 k-points) on 4 vCPUs.", "Together these used 75 vCPU-minutes."]}}